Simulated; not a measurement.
{"formula": "TmPd2Sn", "space_group": "Fm-3m", "property": "electron–phonon coupling and superconductivity", "method": {"name": "Harmonic phonons and their coupling to the electrons by linear response in r²SCAN, without spin–orbit coupling, and then the isotropic Eliashberg equations, with an assumed μ* of 0.13, the conventional value (arXiv:cond-mat/9604124), which we take at the phonons' root mean square energy", "program": "our DFT code", "known_error": "In our tests on 39 superconductors it gave 0.3 to 5.5 times the measured transition temperature, and typically 1.3 times, on 20 its λ was typically 1.5 times the value inferred from experiment, and a few metals that hardly superconduct, or don't, got transitions of up to 12 K, but no crystal in those tests has 4f moments."}, "notes": ["The mesh of phonons stands for a supercell 14 Å wide. The electrons' smearing of 0.4 eV, with which the phonons were calculated, can hide a weak charge-density wave. For the sums over the Fermi surface, the phonons and their coupling were interpolated onto a much denser mesh.", "The 4f moments of Tm, which would break the pairs and could remove any transition, are left out.", "Our own script gets the gap at 0 K, which is Δ and not 2Δ, from the isotropic transition by Mitrović's fit, the coherence length from that gap, and the penetration depth from λ and the plasma energy, as means over directions for a crystal without defects.", "The remaining notes are on the crystal's structure and ground state.", "Tm is calculated as trivalent, with its 4f electrons held in the core, so their moment and levels are left out. Its PAW file is pslibrary's, regenerated with an added f projector that was set by agreement with VASP.", "The ground state's values with spin–orbit coupling are our DFT code's without it, plus the changes that VASP finds in r²SCAN, since our DFT code can't add it with our PAW files that hold 4f electrons in the core."], "values": {"electron_phonon_coupling_lambda": 0.97, "lambda_by_the_element_that_moves": {"Tm": 0.21, "Pd": 0.66, "Sn": 0.1}, "three_lowest_branches_share_of_lambda_percent": 73, "most_strongly_coupled_share_of_the_zone_that_gives_half_of_lambda_percent": 35, "superconducting_temperature_without_4f_moments_K": 3.9, "superconducting_temperature_at_other_mu_star_without_4f_moments_K": {"0.10": 4.7, "0.16": 3.1}, "superconducting_temperature_anisotropic_without_4f_moments_K": 4.0, "superconducting_temperature_by_mcmillans_formula_without_4f_moments_K": 4.0, "superconducting_temperature_by_allen_and_dynes_formula_without_4f_moments_K": 4.2, "superconducting_gap_without_4f_moments_meV": 0.64, "gap_spread_without_4f_moments_percent": 53, "london_penetration_depth_without_4f_moments_nm": 58, "coherence_length_without_4f_moments_nm": 100, "sommerfeld_coefficient_with_phonon_enhancement_mJ_per_K2_per_mol_of_formula_units": 7.8, "states_of_both_spins_at_fermi_level_per_eV_per_atom": 0.42, "plasma_energy_eV": 4.8, "root_mean_square_fermi_speed_1e6_m_per_s": 0.62, "coupling_weighted_logarithmic_mean_phonon_energy_meV": 6.0, "coupling_weighted_root_mean_square_phonon_energy_meV": 7.6, "lambda_times_mean_square_phonon_energy_meV2": 57, "phonon_energy_below_which_half_of_lambda_lies_meV": 5.5, "highest_phonon_energy_meV": 19}, "measured": ["Measured: superconducting temperature 1.77 K (D0_3 (BiF3 type))."], "structure": {"cell": {"a": 6.681}, "sites": [["Tm", "4a", 0, 0, 0], ["Pd", "8c", 0.25, 0.25, 0.25], ["Sn", "4b", 0.5, 0.5, 0.5]], "relaxed_in": "r²SCAN", "starting_structure": "a measured one from the Crystallography Open Database"}, "ground_state": {"method": "r²SCAN", "program": "our DFT code", "energy_above_hull_meV_per_atom": 0, "magnetic_order_without_4f_moments": "none"}, "notes_on_the_results": {"notes": ["The anisotropic transition temperature is from equations that let the gap vary over the Fermi surface, and follow the density of states away from the Fermi level. At a quarter of that temperature, the middle 90% of the states at the Fermi level have gaps of 0.39 to 0.73 meV, a spread of 53% of their mean.", "With an eighth of the points on the mesh for the Fermi surface, λ comes out within 1%, and the transition within 0.1 K. The full mesh's density of states is within 3% of the converged one. There were 2 runs, in which the phonons' mesh, the k-points and the Fermi surface's mesh stood for supercells of the following widths. At 12, 35 and 116 Å, the softest phonons depended much on their interpolation, and λ was 0.96. The run at 14, 43 and 113 Å gave this result. Since another run had very soft or imaginary phonons, the crystal may be nearly unstable, and the result is rougher than usual. At q = (0.5, 0.5, 0.5) in the reciprocal axes of the cell that is given, where a distortion would double the primitive cell, the phonons are merely interpolated, so an instability there could be missed."]}, "run_times": {"this_property": ["Our DFT code, r²SCAN single point (4 atoms, 5×5×5 k-mesh): 5 s on 4 vCPUs (Intel Xeon).", "Our DFT code, r²SCAN relaxation, 2 runs (4 atoms, 2 steps): 9 s (8×8×8 k-mesh) and 12 s (14×14×14 k-mesh) on 4 vCPUs (Intel Xeon).", "Our DFT code, r²SCAN DFPT electron–phonon coupling with its ground state, Boltzmann resistivity and Eliashberg equations, 2 runs (4 atoms): 18 min (9×9×9 k-mesh, 3×3×3 q-mesh, 24×24×24 fine k- and q-mesh) and 25 min (432 k-points, 16-point q-mesh, 16,000-point fine k- and q-mesh) on 16 vCPUs (Intel Xeon).", "Together these used 11 vCPU-hours."]}}